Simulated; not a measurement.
{"formula": "BaZnAsF", "space_group": "P4/nmm", "property": "surface energy and band edges", "of": {"face": "(1 0 1)", "termination": "As, with ZnF at 0.60 Å beneath it as cut"}, "method": {"name": "r²SCAN on a slab, with HSE06 for the band edges that are marked so", "program": "dft", "known_error": "In our tests on ten faces, ionisation energies were on average 0.4 eV off in HSE06 and 0.8 in r²SCAN, and up to 1.1 and 1.7 too low (MgO), and seven faces' affinities 0.3 and 0.4 eV off on average, and up to 0.9 and 1.2; the surface energy is untested."}, "notes": ["The cut breaks 9.0 Ba–As (3.46 Å), 4.5 Ba–F (2.63 Å) and 4.5 Zn–As (2.58 Å) bonds per nm², besides 4.5 Zn–Zn (2.99 Å) contacts, for the two new faces together.", "The slab is bare and stoichiometric. A learned potential (PET-OMat) chose its cut and starting positions, from which r²SCAN relaxed it, with its middle held. A reconstruction may have been missed."], "structure": {"origin_choice": 2, "cell": {"a": 4.234, "c": 9.566}, "sites": [["Ba", "2c", 0.25, 0.25, 0.3366], ["Zn", "2a", 0.75, 0.25, 0], ["As", "2c", 0.25, 0.25, 0.8455], ["F", "2b", 0.75, 0.25, 0.5]], "relaxed_in": "r²SCAN", "starting_structure": "a calculated one from the Materials Project", "slab": {"atoms": 40, "thickness_A": 19.4, "surface_cell": {"a": 4.23, "b": 10.46, "gamma": 90.0}}}, "values": {"surface_energy_J_per_m2": 0.59, "ionisation_energy_eV": 4.2, "electron_affinity_eV": 3.61, "ionisation_energy_hse06_eV": 4.42, "electron_affinity_hse06_eV": 3.41, "gap_at_face_eV": 0.59, "tensile_surface_stress_averaged_over_directions_N_per_m": 0.7, "outer_atoms_move_out_from_slab_middle_A": {"As": -0.07}}, "ground_state": {"method": "r²SCAN", "program": "dft", "energy_above_hull_meV_per_atom": 0, "magnetic_order": "none"}, "notes_on_the_results": {"notes": ["Another cut of this face gives 0.64 J/m².", "The remaining notes are on the crystal's structure and ground state.", "At its size, the gap in r²SCAN is typically 20 to 40% too narrow, by our tests, and can be under half the real one."]}, "run_times": {"this_property": ["The learned potential PET-OMat, first guess at the structure, which DFT may not use (8 atoms): 12 s on 4 vCPUs (AMD EPYC).", "The learned potential PET-OMat, screening and relaxations of candidate slabs, 3 runs (at most 128 atoms): from 26 s (1 face) to 3.6 min (13 faces) on 16 vCPUs, summing to 4.6 min.", "r²SCAN relaxation in a fixed cell, 8 runs (cell with vacuum): from 16 s (24 atoms, 18 k-points, 4 steps) to 81 s (48 atoms, 12 k-points, 6 steps) on 16 vCPUs (AMD EPYC), summing to 4.7 min.", "r²SCAN single point, 8 runs: from 12 s (8 atoms, 231 k-points) to 50 s (32 atoms, 8 k-points, cell with vacuum) on 4 vCPUs, summing to 4.3 min.", "r²SCAN single point, 7 runs (21 k-points, cell with vacuum): from 13 s (24 atoms) to 40 s (40 atoms) on 16 vCPUs (AMD EPYC), summing to 2.7 min.", "r²SCAN single point with band energies, 4 runs (21 k-points, bands at 21 k-points, cell with vacuum): from 48 s (40 atoms) to 62 s (48 atoms) on 16 vCPUs (AMD EPYC), summing to 3.5 min.", "r²SCAN single point with band energies (8 atoms, 147 k-points, bands at 1 k-point): 12 s on 4 vCPUs (AMD EPYC).", "HSE06 single point (8 atoms, 147 k-points): 17 s on 16 vCPUs (AMD EPYC).", "HSE06 single point, 4 runs (8 k-points, cell with vacuum): from 6.7 min (24 atoms) to 47 min (32 atoms) on 16 vCPUs (AMD EPYC), summing to 88 min.", "Together these used 28 vCPU-hours.", "These runs were for 4 cuts of its faces together."]}}